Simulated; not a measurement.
{"formula": "Tl3NdSb2Se6", "space_group": "C2/m", "property": "refractive index and optical absorption", "method": {"name": "r²SCAN+rVV10 by independent particles, moved to HSE06's gap, without excitons, local fields, phonons or spin–orbit coupling", "program": "our DFT code", "known_error": "We have no test with 4f electrons held in the core, and in our tests on 54 other crystals with direct gaps over 1.2 eV, it missed the refractive index measured below the gap by 3% on average."}, "notes": ["If p, d or f levels of Tl and Sb form a band edge, spin–orbit coupling mixes them, which can brighten a weak or forbidden transition, though not one that parity forbids, and can shrink the spread between polarisations. The 4f electrons of Nd are held in the core, so every transition from or to them is missing, and the real crystal can absorb light below these onsets.", "The onsets share the error of HSE06's gap. In our tests on six semiconductors with 4f electrons in the core, HSE06's gap was narrower than the measured one, mostly an edge of absorption, by 0.35 eV on average and by up to 0.6.", "Coordinates of k are in the reciprocal axes of the conventional cell.", "The remaining notes are on the crystal's structure and ground state.", "Nd is calculated as trivalent, with its 4f electrons held in the core, so their moment and levels are left out. Its PAW file is pslibrary's, regenerated with an added f projector that was set by agreement with VASP.", "Without spin–orbit coupling, a narrow gap in r²SCAN+rVV10 of a compound of Sb, Te, Hg or Tl can be too wide as well as too narrow.", "With spin–orbit coupling a gap in r²SCAN+rVV10 is usually too narrow, so it needn't be nearer the real one than the gap without.", "The ground state's values with spin–orbit coupling are our DFT code's without it, plus the changes that VASP finds in r²SCAN, since our DFT code can't add it with our PAW files that hold 4f electrons in the core."], "caution": "Some of these results are doubtful; see the notes after them.", "structure": {"cell": {"a": 7.293, "b": 12.608, "c": 7.941, "beta": 107.76}, "sites": [["Tl", "2a", 0, 0, 0], ["Tl", "4g", 0, 0.3369, 0], ["Nd", "2d", 0, 0.5, 0.5], ["Sb", "4h", 0, 0.1664, 0.5], ["Se", "4i", 0.228, 0, 0.7088], ["Se", "8j", 0.2421, 0.3298, 0.7138]], "relaxed_in": "r²SCAN+rVV10", "starting_structure": "a calculated one from the Alexandria database"}, "values": {"refractive_index_at_long_wavelengths": 3.73, "electronic_permittivity": 13.9, "refractive_index_at_589_nm": 5.07, "refractive_index_at_589_nm_by_polarisation": {"at 52° from c": 4.94, "along b": 5.1, "at 34° from a": 5.19}, "birefringence_at_long_wavelengths": 0.06, "birefringence_at_589_nm": 0.243, "abbe_number": null, "onset_of_direct_absorption_at_1_per_μm_eV": 1.52, "onset_above_band_gap_eV": 0.38, "onset_of_direct_absorption_at_10_per_μm_eV": 1.85, "direct_absorption_at_589_nm_per_μm": 22, "efficiency_of_an_ideal_solar_cell_0.5_μm_thick_by_direct_absorption_percent": 23.0}, "ground_state": {"method": "r²SCAN+rVV10", "program": "our DFT code", "energy_above_hull_meV_per_atom": 8, "magnetic_order_without_4f_moments": "none"}, "notes_on_the_results": {"notes": ["Every transition is moved up by 0.24 eV, which makes the least direct gap 1.33 eV, as in HSE06. The band gap in HSE06 is 1.14 eV, and without phonons nothing is absorbed between the two.", "The transition across r²SCAN+rVV10's least direct gap, at a point near k = (0, 0.96, 0), is weak: its Kane energy 2|p|²/m is 0.49 eV, as a mean over polarisations. The first transition at that point whose mean Kane energy is 1 eV or more lies 0.87 eV higher.", "Some polarisation reaches 1 per μm at 1.41 eV, and at 1.60 eV all of them do, a spread of 0.19 eV. The first polarisation lies along a and the last along b, 90° apart.", "Up to 8 eV, the mean ε₂, smoothed by 0.1 eV, has a peak of 24 at 3.0 eV.", "Light of 589 nm lies above the direct gap, so the index there is the real part of a complex one, which we haven't tested and which can change fast with the wavelength. The mean index rises by 0.0938 from 656 to 486 nm, for an Abbe number of 43.4, which doesn't count, since the crystal absorbs at or near those wavelengths.", "Sunlight (AM1.5G) offers 42.9 mA/cm² above the band gap of 1.14 eV, of which a film 500 nm thick on a mirror, with no reflection at its front, absorbs 29.8 by direct transitions. With only the radiative loss of a perfect absorber with that gap, a film's efficiency would be 23.0%.", "Spin–orbit coupling, which is left out, narrows the least direct gap by an estimated 0.14 eV, and may move the onsets by as much.", "The remaining notes are on the crystal's structure and ground state.", "The ground state's band edges weren't searched for again with spin–orbit coupling, so its gap with that may be too wide."]}, "run_times": {"this_property": ["Our DFT code, HSE06 single point with band energies (12 atoms, 45 k-points, bands at 6 k-points): 7.0 min on 16 vCPUs (Intel Xeon).", "Our DFT code, r²SCAN+rVV10 single point with independent-particle optics (12 atoms, 60 k-points, 30-point k-mesh for the optics, 155 bands, k·p interpolation between the k-points): 3.3 min on 4 vCPUs (Intel Xeon).", "Our DFT code, r²SCAN+rVV10 single point with independent-particle optics (12 atoms, 60 k-points, 1 k-point for the optics, 25 empty bands): 81 s on 4 vCPUs (Intel Xeon).", "Together these used 2.2 vCPU-hours."]}}